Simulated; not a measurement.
{"material": "amorphous TiO₂ on monolayer WSe₂", "family": "amorphous insulators on monolayer channels", "design": {"channel": "WSe2", "host": "Ti", "guest": null, "share": 0.5, "nitrogen": 0}, "what": "one periodic stack of amorphous TiO₂ and monolayer WSe₂, with two interfaces", "formula": "Ti41W12H8O86Se24", "method": "A stack is periodic, with one perfect trigonal prismatic sheet of 12 formula units between the two faces of a film of the insulator. The film was melted and quenched alone by the learned potential PET-MAD, with every mass set to 25 u, and four hydrogens on each face, which extra anions balance (two H₂O in an oxide). Restraints kept it within 21 Å, the anions apart, and each hydrogen on an anion near its face. That potential, with D3's dispersion, laid the sheet on the film and set the stack's height. Then r²SCAN+rVV10 relaxed its atoms for up to about eight steps at Γ, and r²SCAN at one other k-point lined up the sheet and the film's middle by the potentials at their atoms. The insulator's edges are medians over 6 cells of the glass alone, which PET-MAD quenched and r²SCAN relaxed. They are from PBE0 with 1/ε∞ of exact exchange, in one snapshot of PET-MAD's zero-point and 300 K vibrations. The sheet is cut from the 2H crystal, as r²SCAN+rVV10 relaxes that. Its edges are the free sheet's in HSE06, each moved as spin–orbit coupling moves r²SCAN's. The code is our DFT code, but for the crystal, the spin–orbit shifts and the glass's ε∞, which are VASP's.", "check_against_measurements": {"summary": "This method failed its check, against 20 barriers for holes by photoemission on MoS₂ and WS₂ of one or more layers. A change of insulator was 1.31 eV off (root mean square), where 0.5 was allowed and predicting no change gives 1.28. The values were 1.0 eV off, and the worst, one each of TiO₂ and ZnO, 2.5 eV. Three changes of channel on silica were 0.95 eV off, against 0.57. Six conduction edges by internal photoemission were from 0.4 eV too low to 1.4 eV too high. These figures are from before hydrogen was tethered to the anions in the melt. The channel's gap, which the barrier for electrons subtracts, is unchecked, as are the density, the permittivity and the bonds.", "properties": {}}, "caveats": ["The barriers rest on the dipoles of the film's faces, which the potential and the assumed amount of hydrogen set, and the standard errors leave that out. The potential feels no long-range field, and nothing keeps a film unpolarised. So a stack's barriers are for the film's middle, between faces whose own can differ by 2 eV. An insulator that is grown on a sheet may meet it quite differently, and its screening of the sheet's gap isn't included.", "A stack has a gap if r²SCAN gives it over 0.3 eV at its one k-point. The others are averaged in, and the mean is unsound if they are the majority.", "By our own rule, a cell is partly crystallised if its cations' strongest Bragg peak is over half a perfect crystal's. Glassy ones have 0.15 to 0.4 of it, and some lie between.", "The hybrid's gaps of these glasses can miss those of real films by about 2 eV either way. Silica's is 9.9 eV against a measured 8.9 (Afanas'ev and Stesmans, 2000).", "The quick quench leaves defects in some films, such as molecules of water, or silicon with under four anions."], "this_stack": {"electron_barrier_ev": -0.155, "hole_barrier_ev": 3.053, "r2scan_gap_at_one_k_point_ev": 1.173}, "mean_of_all_stacks": {"electron_barrier_ev": -0.404, "hole_barrier_ev": 3.302, "percent_with_a_gap": 100.0}, "partly_crystallised": false, "strongest_bragg_peak_of_the_cations": 0.206, "closest_pair_across_without_hydrogen": {"atoms": "Se–O", "angstrom": 2.94}, "hydrogens_on_no_anion": 0, "oxygens_with_two_or_more_hydrogens": 1, "quench_ps": 14.7, "structure_from_learned_potential": {"lattice_angstrom": [[11.424, 0.0, 0.0], [-5.712, 9.894, 0.0], [0.0, 0.0, 24.306]], "sites_fractional": [["W", 0.1807, 0.7058, 0.0676], ["Se", 0.8485, 0.373, 0.9993], ["Se", 0.8486, 0.3742, 0.1369], ["W", 0.3469, 0.0394, 0.0673], ["Se", 0.0144, 0.7054, 0.9988], ["Se", 0.0142, 0.7068, 0.1359], ["W", 0.1816, 0.2069, 0.0671], ["Se", 0.8462, 0.8731, 0.9991], ["Se", 0.8481, 0.873, 0.1359], ["W", 0.3475, 0.539, 0.0678], ["Se", 0.015, 0.2076, 0.9994], ["Se", 0.0155, 0.2067, 0.1362], ["W", 0.5141, 0.8726, 0.0681], ["Se", 0.1818, 0.54, 0.9992], ["Se", 0.1814, 0.5399, 0.1364], ["W", 0.5145, 0.3731, 0.0676], ["Se", 0.1808, 0.0393, 0.9986], ["Se", 0.1788, 0.0388, 0.1345], ["W", 0.6811, 0.7058, 0.068], ["Se", 0.3485, 0.3736, 0.9988], ["Se", 0.3475, 0.3721, 0.1361], ["W", 0.8488, 0.0405, 0.0679], ["Se", 0.5148, 0.7064, 0.0001], ["Se", 0.5144, 0.7058, 0.1363], ["W", 0.6818, 0.2088, 0.0685], ["Se", 0.3485, 0.8726, 0.9992], ["Se", 0.3471, 0.8729, 0.136], ["W", 0.8479, 0.5394, 0.0677], ["Se", 0.5148, 0.2063, 0.9994], ["Se", 0.5127, 0.2061, 0.1362], ["W", 0.0134, 0.8722, 0.0668], ["Se", 0.6814, 0.5397, 0.9992], ["Se", 0.681, 0.5391, 0.1363], ["W", 0.0151, 0.374, 0.068], ["Se", 0.6817, 0.0419, 0.0011], ["Se", 0.6814, 0.0408, 0.1356], ["Ti", 0.1297, 0.696, 0.411], ["O", 0.7011, 0.5518, 0.5901], ["Ti", 0.7961, 0.9883, 0.6084], ["Ti", 0.5937, 0.8404, 0.7301], ["O", 0.0652, 0.6062, 0.5886], ["Ti", 1.0, 0.3692, 0.7518], ["O", 0.6573, 0.2138, 0.5454], ["O", 0.6149, 0.4937, 0.4976], ["O", 0.9321, 0.3266, 0.8263], ["O", 0.6944, 0.7563, 0.7473], ["O", 0.0959, 0.7582, 0.4773], ["O", 0.8656, 0.307, 0.4016], ["O", 0.9121, 0.2469, 0.5006], ["Ti", 0.7064, 0.2448, 0.3726], ["Ti", 0.5781, 0.2763, 0.694], ["O", 0.1788, 0.6914, 0.7079], ["O", 0.2015, 0.1226, 0.3446], ["O", 0.6129, 0.7175, 0.4761], ["O", 0.0759, 0.2494, 0.7825], ["O", 0.177, 0.1809, 0.8691], ["O", 0.3933, 0.0075, 0.5295], ["Ti", 0.7539, 0.9571, 0.8503], ["O", 0.5224, 0.2987, 0.6221], ["Ti", 0.3526, 0.1293, 0.5826], ["Ti", 0.2274, 0.9264, 0.486], ["O", 0.4545, 0.2577, 0.5278], ["Ti", 0.6438, 0.3661, 0.5513], ["Ti", 0.4745, 0.9493, 0.3944], ["O", 0.4361, 0.8306, 0.6868], ["O", 0.5606, 0.913, 0.4706], ["Ti", 0.3395, 0.1184, 0.3136], ["O", 0.3175, 0.8594, 0.4315], ["Ti", 0.5233, 0.4124, 0.3727], ["Ti", 0.5583, 0.566, 0.7452], ["O", 0.6182, 0.9103, 0.8981], ["Ti", 0.6705, 0.9197, 0.3266], ["Ti", 0.23, 0.3465, 0.6212], ["O", 0.1159, 0.2698, 0.6797], ["O", 0.2972, 0.0584, 0.2429], ["O", 0.7843, 0.812, 0.86], ["O", 0.1042, 0.5149, 0.4881], ["O", 0.8462, 0.1655, 0.6075], ["Ti", 0.2882, 0.5026, 0.4004], ["O", 0.4584, 0.6559, 0.8681], ["Ti", 0.2983, 0.6375, 0.6971], ["O", 0.9173, 0.7636, 0.5839], ["O", 0.9546, 0.0323, 0.5576], ["Ti", 0.3969, 0.3889, 0.499], ["Ti", 0.5346, 0.7963, 0.5261], ["O", 0.9706, 0.7374, 0.7884], ["Ti", 0.5612, 0.0655, 0.5057], ["Ti", 0.518, 0.98, 0.6414], ["Ti", 0.0325, 0.2673, 0.8548], ["Ti", 0.7288, 0.6819, 0.5295], ["O", 0.1773, 0.333, 0.3891], ["O", 0.4145, 0.0214, 0.3415], ["O", 0.2181, 0.0401, 0.4414], ["O", 0.1174, 0.9287, 0.6648], ["O", 0.1118, 0.7846, 0.3528], ["O", 0.3978, 0.3191, 0.4231], ["O", 0.7515, 0.846, 0.3652], ["O", 0.2188, 0.2509, 0.4972], ["O", 0.8935, 0.1029, 0.8813], ["O", 0.9379, 0.5569, 0.4146], ["Ti", 0.9802, 0.1, 0.7223], ["Ti", 0.3079, 0.5695, 0.823], ["O", 0.3578, 0.6974, 0.5433], ["Ti", 0.1329, 0.7226, 0.7755], ["O", 0.4344, 0.1786, 0.733], ["Ti", 0.0352, 0.9384, 0.6032], ["O", 0.4569, 0.548, 0.3647], ["O", 0.6742, 0.8996, 0.2525], ["Ti", 0.929, 0.3968, 0.4687], ["Ti", 0.5369, 0.4937, 0.6335], ["Ti", 0.1802, 0.5556, 0.559], ["O", 0.011, 0.1054, 0.4445], ["O", 0.5794, 0.957, 0.5731], ["O", 0.6715, 0.0643, 0.3528], ["O", 0.369, 0.3991, 0.6825], ["O", 0.4406, 0.6646, 0.7532], ["O", 0.9824, 0.5301, 0.7731], ["O", 0.6833, 0.5949, 0.3887], ["O", 0.1942, 0.4318, 0.8678], ["O", 0.7945, 0.4024, 0.6127], ["O", 0.5581, 0.6378, 0.668], ["O", 0.3791, 0.0263, 0.6408], ["Ti", 0.8398, 0.7836, 0.7951], ["Ti", 0.2589, 0.0276, 0.7131], ["O", 0.4742, 0.3021, 0.3135], ["O", 0.5671, 0.1207, 0.4329], ["O", 0.21, 0.6034, 0.3843], ["O", 0.6333, 0.1501, 0.6689], ["O", 0.6913, 0.8112, 0.5681], ["O", 0.2391, 0.6846, 0.8213], ["O", 0.913, 0.9698, 0.7762], ["Ti", 0.1811, 0.1735, 0.4161], ["O", 0.3614, 0.515, 0.4693], ["O", 0.4132, 0.453, 0.5754], ["O", 0.8437, 0.7103, 0.477], ["O", 0.6777, 0.9462, 0.668], ["O", 0.2331, 0.9125, 0.7662], ["O", 0.877, 0.1856, 0.7219], ["Ti", 0.7841, 0.5442, 0.4404], ["O", 0.8073, 0.4443, 0.5018], ["O", 0.243, 0.1889, 0.6101], ["O", 0.5121, 0.807, 0.3652], ["O", 0.924, 0.989, 0.6582], ["Ti", 0.8296, 0.2777, 0.6558], ["O", 0.1294, 0.3622, 0.5655], ["O", 0.7277, 0.3009, 0.3011], ["O", 0.6512, 0.9504, 0.787], ["O", 0.9849, 0.4157, 0.6795], ["Ti", 0.9053, 0.5941, 0.6127], ["O", 0.2025, 0.48, 0.7499], ["O", 0.6586, 0.3738, 0.4003], ["O", 0.3988, 0.4374, 0.7894], ["O", 0.6129, 0.4623, 0.7028], ["O", 0.7112, 0.5781, 0.7897], ["Ti", 0.8293, 0.533, 0.7483], ["O", 0.177, 0.9814, 0.5545], ["O", 0.2612, 0.5442, 0.6344], ["O", 0.7509, 0.3521, 0.7303], ["O", 0.1858, 0.1345, 0.7397], ["Ti", 0.6095, 0.7051, 0.3995], ["Ti", 0.2561, 0.3254, 0.7414], ["Ti", 0.0287, 0.1826, 0.5113], ["O", 0.8951, 0.625, 0.6838], ["H", 0.326, 0.0006, 0.2261], ["H", 0.6665, 0.9526, 0.2234], ["H", 0.1001, 0.7463, 0.3167], ["H", 0.658, 0.3149, 0.2855], ["H", 0.5237, 0.6269, 0.873], ["H", 0.2671, 0.2561, 0.8627], ["H", 0.5408, 0.8206, 0.8892], ["H", 0.1621, 0.1158, 0.8405]]}, "structure_after_r2scan": {"lattice_angstrom": [[11.424, 0.0, 0.0], [-5.712, 9.894, 0.0], [0.0, 0.0, 24.306]], "sites_fractional": [["W", 0.1842, 0.7449, 0.0659], ["Se", 0.8505, 0.412, 0.9971], ["Se", 0.852, 0.4129, 0.135], ["W", 0.3509, 0.0787, 0.0661], ["Se", 0.0178, 0.745, 0.997], ["Se", 0.0179, 0.7459, 0.1346], ["W", 0.1851, 0.2455, 0.065], ["Se", 0.8502, 0.9112, 0.997], ["Se", 0.8518, 0.9126, 0.1346], ["W", 0.3499, 0.5773, 0.0663], ["Se", 0.0187, 0.2468, 0.9965], ["Se", 0.0186, 0.2456, 0.1338], ["W", 0.5185, 0.9119, 0.066], ["Se", 0.1848, 0.5792, 0.997], ["Se", 0.1835, 0.5782, 0.1348], ["W", 0.5177, 0.4119, 0.0662], ["Se", 0.1847, 0.0775, 0.997], ["Se", 0.1832, 0.0791, 0.134], ["W", 0.6847, 0.7453, 0.0663], ["Se", 0.3525, 0.4127, 0.9968], ["Se", 0.3501, 0.4105, 0.1348], ["W", 0.8517, 0.0787, 0.0653], ["Se", 0.5166, 0.7435, 0.9985], ["Se", 0.517, 0.7439, 0.1349], ["W", 0.6848, 0.2466, 0.0665], ["Se", 0.3518, 0.912, 0.9973], ["Se", 0.3515, 0.9114, 0.1342], ["W", 0.8514, 0.5786, 0.066], ["Se", 0.5179, 0.2455, 0.9975], ["Se", 0.5172, 0.2453, 0.1352], ["W", 0.0173, 0.9119, 0.0656], ["Se", 0.6844, 0.5787, 0.9974], ["Se", 0.6848, 0.5786, 0.1349], ["W", 0.0178, 0.4127, 0.0657], ["Se", 0.6846, 0.0806, 0.9978], ["Se", 0.6857, 0.0793, 0.1344], ["Ti", 0.1276, 0.6837, 0.4121], ["O", 0.698, 0.5401, 0.59], ["Ti", 0.7966, 0.98, 0.6089], ["Ti", 0.5965, 0.8311, 0.7313], ["O", 0.0626, 0.5945, 0.5891], ["Ti", 0.0041, 0.3565, 0.7527], ["O", 0.6563, 0.204, 0.5457], ["O", 0.6106, 0.4822, 0.4974], ["O", 0.9447, 0.3238, 0.8274], ["O", 0.6985, 0.7478, 0.7475], ["O", 0.0941, 0.7455, 0.4792], ["O", 0.8627, 0.2972, 0.402], ["O", 0.9098, 0.2355, 0.5008], ["Ti", 0.7019, 0.2322, 0.3734], ["Ti", 0.5768, 0.266, 0.6936], ["O", 0.1796, 0.6785, 0.708], ["O", 0.1961, 0.1097, 0.345], ["O", 0.6083, 0.705, 0.4752], ["O", 0.0801, 0.2383, 0.7836], ["O", 0.1823, 0.1759, 0.8717], ["O", 0.3924, 0.9967, 0.5303], ["Ti", 0.758, 0.949, 0.8512], ["O", 0.5207, 0.2872, 0.6219], ["Ti", 0.3502, 0.1184, 0.5828], ["Ti", 0.2261, 0.9134, 0.4867], ["O", 0.4516, 0.2461, 0.5277], ["Ti", 0.6405, 0.3555, 0.5514], ["Ti", 0.4722, 0.9375, 0.3946], ["O", 0.4372, 0.8205, 0.6867], ["O", 0.5585, 0.903, 0.4702], ["Ti", 0.3352, 0.1054, 0.3139], ["O", 0.3143, 0.8469, 0.4319], ["Ti", 0.5198, 0.3993, 0.3727], ["Ti", 0.563, 0.5578, 0.747], ["O", 0.6247, 0.9112, 0.899], ["Ti", 0.6648, 0.9095, 0.3251], ["Ti", 0.2268, 0.3354, 0.6212], ["O", 0.1146, 0.2623, 0.6804], ["O", 0.2896, 0.044, 0.2446], ["O", 0.789, 0.8044, 0.861], ["O", 0.101, 0.5047, 0.4883], ["O", 0.8441, 0.1557, 0.6083], ["Ti", 0.2845, 0.4888, 0.4005], ["O", 0.4744, 0.6542, 0.8627], ["Ti", 0.3005, 0.6269, 0.6976], ["O", 0.9149, 0.7525, 0.5844], ["O", 0.953, 0.0211, 0.5581], ["Ti", 0.3933, 0.3779, 0.499], ["Ti", 0.5333, 0.7858, 0.5255], ["O", 0.9744, 0.728, 0.7899], ["Ti", 0.5604, 0.0557, 0.506], ["Ti", 0.518, 0.969, 0.6416], ["Ti", 0.0425, 0.2611, 0.857], ["Ti", 0.7255, 0.6709, 0.5293], ["O", 0.1707, 0.3189, 0.3909], ["O", 0.4156, 0.0139, 0.3428], ["O", 0.2167, 0.0291, 0.4429], ["O", 0.1172, 0.9145, 0.6645], ["O", 0.1142, 0.7766, 0.3543], ["O", 0.3938, 0.3068, 0.4235], ["O", 0.7462, 0.8318, 0.362], ["O", 0.2145, 0.2383, 0.4978], ["O", 0.9026, 0.0951, 0.8791], ["O", 0.9358, 0.5478, 0.4144], ["Ti", 0.9827, 0.0886, 0.7232], ["Ti", 0.3149, 0.5624, 0.8229], ["O", 0.3562, 0.6885, 0.5433], ["Ti", 0.1352, 0.7122, 0.776], ["O", 0.433, 0.1711, 0.7329], ["Ti", 0.0338, 0.9271, 0.6037], ["O", 0.4544, 0.5363, 0.3651], ["O", 0.6645, 0.9011, 0.2509], ["Ti", 0.9264, 0.3855, 0.4692], ["Ti", 0.5341, 0.4838, 0.6344], ["Ti", 0.1791, 0.5451, 0.5593], ["O", 0.0058, 0.0885, 0.4449], ["O", 0.5781, 0.9465, 0.5731], ["O", 0.6711, 0.0525, 0.3556], ["O", 0.3655, 0.3848, 0.6805], ["O", 0.4434, 0.6561, 0.7535], ["O", 0.9852, 0.5202, 0.7731], ["O", 0.6808, 0.5823, 0.3883], ["O", 0.2082, 0.4263, 0.8679], ["O", 0.7915, 0.3921, 0.6138], ["O", 0.5561, 0.6279, 0.6688], ["O", 0.3784, 0.0163, 0.6411], ["Ti", 0.8421, 0.7732, 0.7967], ["Ti", 0.2595, 0.0156, 0.7119], ["O", 0.4712, 0.2892, 0.314], ["O", 0.5643, 0.1106, 0.4336], ["O", 0.2072, 0.5899, 0.3855], ["O", 0.6323, 0.139, 0.6693], ["O", 0.6897, 0.8015, 0.5672], ["O", 0.2425, 0.6751, 0.8201], ["O", 0.9155, 0.9586, 0.7762], ["Ti", 0.1772, 0.1592, 0.416], ["O", 0.3548, 0.5024, 0.4701], ["O", 0.4107, 0.4411, 0.5753], ["O", 0.8409, 0.6981, 0.4773], ["O", 0.6787, 0.9357, 0.6685], ["O", 0.2368, 0.902, 0.7649], ["O", 0.8796, 0.177, 0.7241], ["Ti", 0.7804, 0.5318, 0.4401], ["O", 0.8053, 0.4342, 0.5022], ["O", 0.2379, 0.1755, 0.6102], ["O", 0.5071, 0.7964, 0.3642], ["O", 0.9262, 0.9802, 0.6584], ["Ti", 0.8301, 0.2711, 0.6569], ["O", 0.1271, 0.3541, 0.5655], ["O", 0.7204, 0.2874, 0.3022], ["O", 0.6547, 0.9415, 0.7874], ["O", 0.9861, 0.4061, 0.6803], ["Ti", 0.9039, 0.5847, 0.613], ["O", 0.2069, 0.4684, 0.7499], ["O", 0.6545, 0.3616, 0.4018], ["O", 0.4033, 0.426, 0.7871], ["O", 0.6089, 0.4511, 0.7027], ["O", 0.7154, 0.5685, 0.7896], ["Ti", 0.834, 0.5234, 0.7493], ["O", 0.1757, 0.9697, 0.555], ["O", 0.2606, 0.5336, 0.6343], ["O", 0.751, 0.3427, 0.7293], ["O", 0.1822, 0.1211, 0.7368], ["Ti", 0.6074, 0.6932, 0.398], ["Ti", 0.2573, 0.3134, 0.7412], ["Ti", 0.0256, 0.1691, 0.5107], ["O", 0.8946, 0.614, 0.6843], ["H", 0.3277, 0.9971, 0.2251], ["H", 0.6626, 0.962, 0.2238], ["H", 0.0615, 0.7345, 0.3219], ["H", 0.6499, 0.2982, 0.2851], ["H", 0.4975, 0.6116, 0.8918], ["H", 0.2766, 0.2428, 0.8674], ["H", 0.5484, 0.8214, 0.8897], ["H", 0.1662, 0.0995, 0.849]]}, "definitions": "The barrier for holes is the channel's valence edge less the insulator's, and that for electrons is the insulator's conduction edge less the channel's. By our own rule, the glass's valence edge passes over one filled level for every 20 anions, which in oxides usually puts it 0.2 to 0.7 eV under the highest, and with nitrogen can put it further. Its conduction edge passes over up to as many empty levels that are spread over fewer than ten atoms.", "run_times": ["r²SCAN and HSE06 on the channel in our DFT code, 2 runs (3 to 12 atoms): 24 to 45 s each on 16 vCPUs (AMD EPYC, Intel Xeon).", "melt, quench and vibrations of the glass with PET-MAD, 6 runs (105 atoms): 1,273 to 3,228 s each on 4 vCPUs (AMD EPYC, Intel Xeon).", "r²SCAN relaxation of the glass in our DFT code, 6 runs (105 atoms): 143 to 1,404 s each on 16 vCPUs (AMD EPYC, Intel Xeon).", "levels of the glass in our DFT code, once with HSE06 and twice with dielectric-dependent PBE0, 6 runs (105 atoms): 282 to 732 s each on 16 vCPUs (AMD EPYC).", "melt and quench of the film with PET-MAD, 16 runs (135 atoms): 877 to 2,241 s each on 4 vCPUs (AMD EPYC, Intel Xeon).", "relaxation of the sheet on the film with PET-MAD and D3, 16 runs (171 atoms): 391 to 597 s each on 4 vCPUs (AMD EPYC, Intel Xeon).", "r²SCAN+rVV10 relaxation of the stack in our DFT code, 16 runs (171 atoms): 78 to 307 s each on 16 vCPUs (AMD EPYC, Intel Xeon)."]}